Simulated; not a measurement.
{"formula": "La2InSbO7", "space_group": "Imma", "property": "refractive index and optical absorption", "method": {"name": "r²SCAN by independent particles, moved to HSE06's gap, without excitons, local fields, phonons or spin–orbit coupling", "program": "dft", "known_error": "In our tests on 54 crystals with direct gaps over 1.2 eV, it missed the refractive index measured below the gap by 3% on average, while Abbe numbers were about a quarter too high, and absorption near the edge was often only half the measured."}, "notes": ["If p, d or f levels of Sb form a band edge, spin–orbit coupling mixes them, which can brighten a weak or forbidden transition, though not one that parity forbids, and can shrink the spread between polarisations. r²SCAN misplaces the f levels of La, so the transitions from or to them are unreliable.", "The onsets share the error of HSE06's gap. In our tests on 31 oxides and halides of Zn, Cd, Ga, In, Ge, Sn or Sb, HSE06's gap was nearly always narrower than the measured one, by 0.55 eV on average.", "The remaining notes are on the crystal's structure and ground state.", "The gap in r²SCAN is typically 20 to 30% too narrow, by our tests."], "values": {"refractive_index_at_long_wavelengths": 1.98, "electronic_permittivity": 3.93, "refractive_index_at_589_nm": 2.02, "birefringence_at_long_wavelengths": 0.001, "birefringence_at_589_nm": 0.002, "abbe_number": 37, "onset_of_direct_absorption_at_1_per_μm_eV": 4.56, "onset_above_band_gap_eV": 0.73, "onset_of_direct_absorption_at_10_per_μm_eV": 5.3, "direct_absorption_at_589_nm_per_μm": 0, "efficiency_of_an_ideal_solar_cell_0.5_μm_thick_by_direct_absorption_percent": 0.0}, "structure": {"cell": {"a": 7.546, "b": 7.673, "c": 10.758}, "sites": [["La", "4a", 0, 0, 0], ["La", "4c", 0.25, 0.25, 0.25], ["In", "4d", 0.25, 0.25, 0.75], ["Sb", "4b", 0, 0, 0.5], ["O", "4e", 0, 0.25, 0.1271], ["O", "4e", 0, 0.25, 0.4366], ["O", "4e", 0, 0.25, 0.8459], ["O", "16j", 0.1932, 0.0311, 0.6232]], "relaxed_in": "r²SCAN", "starting_structure": "a guess, made by putting other elements into another crystal's structure, and relaxing or resizing it with learned potentials"}, "ground_state": {"method": "r²SCAN", "program": "dft", "energy_above_hull_meV_per_atom": 0, "magnetic_order": "none"}, "notes_on_the_results": {"notes": ["Every transition is moved up by 0.89 eV, which makes the least direct gap 3.83 eV, as in HSE06. That is also its band gap.", "The transition across r²SCAN's least direct gap, at Γ, is forbidden or nearly so: its Kane energy 2|p|²/m is under 0.01 eV. The first transition at that point whose mean Kane energy is 1 eV or more lies 0.79 eV higher.", "Direct absorption that is under 1 per μm, but can still matter in a thick piece, begins at the least direct gap of 3.83 eV.", "Some polarisation reaches 1 per μm at 4.35 eV, and at 4.72 eV all of them do, a spread of 0.38 eV. By axis, it is first reached at 4.72 eV along a, 4.35 eV along b and 4.63 eV along c.", "Up to 11 eV, the mean ε₂, smoothed, has a peak of 5.0 at 7.6 eV."]}, "run_times": {"this_property": ["HSE06 single point with band energies (22 atoms, 3×3×3 k-mesh, bands at 4 k-points): 32 s on 16 vCPUs (AMD EPYC).", "r²SCAN single point with independent-particle optics, 2 runs (22 atoms, 72 k-points): 29 s (1 k-point for the optics, 83 empty bands) and 8.9 min (115 empty bands) on 4 vCPUs (AMD EPYC).", "Together these used 46 vCPU-minutes."]}}